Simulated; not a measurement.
{"formula": "Eu5O4(SeO3)2Cl3", "space_group": "C2/m", "property": "orbital make-up of the electronic states", "method": {"name": "r²SCAN, with Löwdin's projections of the states", "program": "our DFT code", "known_error": "In our tests on 61 crystals, our DFT code and VASP agreed within 0.05 eV on a centre and 1 point on a share nine times in ten, but another choice of orbitals often changes a share by 10 to 60% of itself, and typically moves a centre by 0.1 eV, or by 0.3 for an early metal's d and 0.7 for a metal's p."}, "notes": ["Our DFT code projects the states on free atoms' orbitals, made orthogonal by Löwdin's method, and our own script averages over energy, so counts and shares are approximate.", "A shell's centre is the mean energy of the middle 80% of its filled states, over all its element's atoms, and its marks are the means around their 10% and 90% points. Its count includes its share of the bonds, so a formally empty shell has one too.", "What a shell has below the lowest energy that is counted, as in the 2s bands of N, O and F, is left out, so its count can be short.", "Energies are from the valence-band top, and states are counted down to −12 eV. A shell may have gaps between its marks, so its centre is a mean and needn't be a level. Weight in a distant band can pull a mark far out, and the centre too.", "The shares of the highest filled and the lowest empty state are means over any states that are degenerate with them. Those within 0.3 eV can differ, since a flatter band nearby can outweigh that state.", "The rest of the states lies in shells that aren't named, such as most elements' outer s, or in no orbital, as between the atoms. Most metals' empty p shells aren't projected on, so their neighbours' counts and shares take in part of that weight.", "The d shell of Eu is wide enough to take in part of the neighbours' states, so its weight in the filled states can be too high.", "These states are calculated without spin–orbit coupling, which would split Eu 4f and Se 4p.", "The remaining notes are on the crystal's structure and ground state.", "r²SCAN puts Eu's filled 4f levels too high, which narrows the gap of a compound of divalent Eu or closes it, and its volume can be 5% too small. It also binds trivalent Eu too weakly, by about 0.6 eV for each Eu atom beyond its usual error, in our test against measurement.", "Beside the open 4f shell of trivalent Ce, Eu or Yb, the gap in r²SCAN usually opens at the 4f levels, and was 4 to 8 times too narrow in our tests on five oxides.", "r²SCAN can choose the wrong magnetic order, or give one to a crystal that really has none."], "caution": "The crystal's structure or ground state is in some doubt; see the notes after the results.", "structure": {"cell": {"a": 12.551, "b": 5.446, "c": 9.918, "beta": 89.44}, "sites": [["Eu", "2a", 0, 0, 0], ["Eu", "4i", 0.291, 0, 0.8907], ["Eu", "4i", 0.3952, 0, 0.2414], ["Se", "4i", 0.0869, 0, 0.3119], ["Cl", "2d", 0, 0.5, 0.5], ["Cl", "4i", 0.1678, 0, 0.6442], ["O", "4i", 0.216, 0, 0.2699], ["O", "8j", 0.0501, 0.2387, 0.206], ["O", "8j", 0.1457, 0.2532, 0.9413]], "relaxed_in": "r²SCAN", "starting_structure": "a guess, made by putting other elements into another crystal's structure, and relaxing or resizing it with learned potentials"}, "values": {"filled_shells": {"Eu 5d": {"electrons_per_atom": 1.1, "centre_eV": -2.96, "lower_mark_eV": -5.4, "upper_mark_eV": -1.5}, "Eu 4f": {"electrons_per_atom": 6.2, "centre_eV": -1.18, "lower_mark_eV": -2.0, "upper_mark_eV": -0.5}, "Se 4p": {"electrons_per_atom": 2.1, "centre_eV": -5.7, "lower_mark_eV": -6.8, "upper_mark_eV": -2.1}, "Cl 3p": {"electrons_per_atom": 5.5, "centre_eV": -1.83, "lower_mark_eV": -3.0, "upper_mark_eV": -1.1}, "O 2p": {"electrons_per_atom": 4.8, "centre_eV": -2.85, "lower_mark_eV": -6.0, "upper_mark_eV": -1.1}}, "shares_within_0.3_eV_of_the_valence_band_top_percent": {"Eu 4f": 57, "O 2p": 36, "Cl 3p": 2, "Eu 5d": 2, "the rest": 2}, "shares_within_0.3_eV_of_the_conduction_band_bottom_percent": {"Eu 4f": 85, "O 2p": 10, "Eu 5d": 2, "Cl 3p": 1, "the rest": 2}, "shares_of_the_highest_filled_state_percent": {"Eu 4f": 69, "O 2p": 26, "Cl 3p": 1, "Eu 5d": 1, "the rest": 1}, "shares_of_the_lowest_empty_state_percent": {"Eu 4f": 93, "O 2p": 3, "Eu 5d": 2, "the rest": 1}, "other_spins_edge_below_the_valence_band_top_eV": 0.81, "other_spins_edge_above_the_conduction_band_bottom_eV": 3.79, "top_and_bottom_have_opposite_spins": false}, "ground_state": {"method": "r²SCAN", "program": "our DFT code", "energy_above_hull_meV_per_atom": 0, "magnetic_order": "ferromagnetic", "kind_of_order_is_decided_in_this_method": false}, "notes_on_the_results": {"notes": ["The remaining notes are on the crystal's structure and ground state.", "One compound that might be among its lowest competing phases, Eu₂O₂(SeO₃) (structure by analogy, space group Aem2, with 32 atoms in its primitive cell), went uncalculated, so the energy above the hull may be too low.", "Its Eu has a moment of about 6 μB, which marks it as trivalent, or nearly so. The real trivalent ion has no moment in its ground state, since its orbital moment, which is left out here, cancels its spin. r²SCAN also puts its one empty majority-spin 4f level at or just above the Fermi level, which closes any real gap or makes it far too narrow.", "The magnetic order is undecided, since the lowest states are too close to rank with confidence."]}, "run_times": {"this_property": ["Our DFT code, r²SCAN single point with density of states (20 atoms, 196 k-points, 726-point k-mesh for the density of states, spin-polarised): 2.9 min on 16 vCPUs (AMD EPYC)."]}}